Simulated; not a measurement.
{"formula": "BaNi3V2O8(OH)2", "space_group": "R-3m", "property": "orbital make-up of the electronic states", "method": {"name": "r²SCAN+U (U = 2.4 eV on Ni and 1 eV on V), with Löwdin's projections of the states", "program": "our DFT code", "known_error": "In our tests on eleven compounds of Cr to Ni, VASP's U, which acts on other orbitals than our DFT code's, gave the d states 1 to 9 points more of the valence edge, in one made the lowest empty state another band's, and moved the d states' centre up by up to 0.4 eV and the anion's p down by up to 0.6 in the five where those were compared, while another choice of orbitals often changes a share by 10 to 60% of itself."}, "notes": ["Our DFT code projects the states on free atoms' orbitals, made orthogonal by Löwdin's method, and our own script averages over energy, so counts and shares are approximate.", "A shell's centre is the mean energy of the middle 80% of its filled states, over all its element's atoms, and its marks are the means around their 10% and 90% points. Its count includes its share of the bonds, so a formally empty shell has one too.", "What a shell has below the lowest energy that is counted, as in the 2s bands of N, O and F, is left out, so its count can be short.", "Energies are from the valence-band top, and states are counted down to −12 eV, or −17 for Ba 5p. A shell may have gaps between its marks, so its centre is a mean and needn't be a level. Weight in a distant band can pull a mark far out, and the centre too.", "The U lowers the filled states of the shell that it acts on and raises the empty ones, so these figures depend on its size.", "The shares of the highest filled and the lowest empty state are means over any states that are degenerate with them. Those within 0.3 eV can differ, since a flatter band nearby can outweigh that state.", "The rest of the states lies in shells that aren't named, such as most elements' outer s, or in no orbital, as between the atoms. Most metals' empty p shells aren't projected on, so their neighbours' counts and shares take in part of that weight.", "The empty d shell of Ba is projected on for the shares, and not for the counts.", "The d shell of Ba is wide enough to take in part of the neighbours' states, so its weight in the filled states can be too high.", "These states are calculated without spin–orbit coupling, which would split Ba 5p.", "The remaining notes are on the crystal's structure and ground state.", "In our tests on oxides of divalent Mn or Ni, the gap in r²SCAN with a U was mostly too narrow, by up to 1.8 eV.", "r²SCAN+U can choose the wrong magnetic order, or give one to a crystal that really has none."], "structure": {"cell": {"a": 5.868, "c": 20.981}, "sites": [["Ba", "3a", 0, 0, 0], ["Ni", "9d", 0.5, 0, 0.5], ["V", "6c", 0, 0, 0.4153], ["O", "6c", 0, 0, 0.2123], ["O", "6c", 0, 0, 0.336], ["O", "18h", 0.1632, 0.8368, 0.5593], ["H", "6c", 0, 0, 0.2592]], "relaxed_in": "r²SCAN+U (U = 2.4 eV on Ni and 1 eV on V)", "starting_structure": "a calculated one from the Materials Project"}, "values": {"filled_shells": {"Ba 5p": {"electrons_per_atom": 5.9, "centre_eV": -11.46, "lower_mark_eV": -11.5, "upper_mark_eV": -11.2}, "Ni 3d": {"electrons_per_atom": 8.2, "centre_eV": -2.69, "lower_mark_eV": -5.4, "upper_mark_eV": -1.0}, "V 3d": {"electrons_per_atom": 2.9, "centre_eV": -3.88, "lower_mark_eV": -5.2, "upper_mark_eV": -2.2}, "O 2p": {"electrons_per_atom": 5.0, "centre_eV": -3.2, "lower_mark_eV": -5.8, "upper_mark_eV": -1.2}, "H 1s": {"electrons_per_atom": 0.3, "centre_eV": -7.15, "lower_mark_eV": -7.9, "upper_mark_eV": -3.7}}, "shares_within_0.3_eV_of_the_valence_band_top_percent": {"O 2p": 59, "Ni 3d": 35, "V 3d": 3, "the rest": 3}, "shares_within_0.3_eV_of_the_conduction_band_bottom_percent": {"V 3d": 62, "O 2p": 18, "Ni 3d": 14, "Ba 5d": 1, "the rest": 5}, "shares_of_the_highest_filled_state_percent": {"O 2p": 61, "Ni 3d": 34, "V 3d": 2, "the rest": 3}, "shares_of_the_lowest_empty_state_percent": {"V 3d": 56, "Ni 3d": 28, "O 2p": 12, "Ba 5d": 1, "the rest": 3}}, "ground_state": {"method": "r²SCAN+U", "program": "our DFT code", "energy_above_hull_meV_per_atom": 0, "magnetic_order": "antiferromagnetic"}, "notes_on_the_results": {"notes": ["The highest energy at which Ba 5p holds most of the states is −11.31 eV, and the next band begins 3.30 eV above that.", "The remaining notes are on the crystal's structure and ground state.", "The crystal's relaxation began in space group C2/m with 18 atoms in the primitive cell, and ended within 0.03 Å of the higher symmetry of space group R-3m."]}, "run_times": {"this_property": ["Our DFT code, r²SCAN+U single point with density of states, 2 runs (36 atoms, 60 k-points, 480-point k-mesh for the density of states, spin-polarised): 10 to 11 min each on 16 vCPUs (AMD EPYC).", "Of these, the runs added for the analysis of the shells (methods run: r²SCAN+U) used 3.0 vCPU-hours.", "Of these, the runs added for the analysis of the band edges (methods run: r²SCAN+U) used 2.8 vCPU-hours.", "A calculation may also rest on runs that weren't added for it."]}}